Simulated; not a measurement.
{"formula": "K2TlInBr4", "space_group": "P2/m", "property": "relaxed structure and formation energy", "method": {"name": "r²SCAN+rVV10", "program": "our DFT code"}, "notes": ["A learned potential took the relaxation's first steps, and DFT finished it. No distortion of lower symmetry was looked for, except any that an order of spins or orbitals brings, so the crystal may be unstable against one.", "The values with spin–orbit coupling rest on a further run, with no atom moved. All the others leave it out. In our tests on six compounds, our DFT code and VASP differed by 0.01 eV per atom on average in the coupling's effect on the formation energy.", "The hull is built from a list of measured and predicted phases of these elements, in the same method. Most of those were relaxed by a learned potential and then loosely by DFT, which in a few left the potential's cell as it was.", "Without spin–orbit coupling, which lowers free atoms of Tl, Pb, Bi and Po, the cohesive energy is too high.", "A label such as K1 counts that element's sites, in the structure's order.", "The formation energy is relative to bcc K, hcp Tl, fcc In and solid Br₂.", "Our list of phases has no other structure of this formula, so none was compared.", "Without spin–orbit coupling, the gap in r²SCAN+rVV10 of a halide of Tl or Pb is typically about 10% too narrow.", "With spin–orbit coupling a gap in r²SCAN+rVV10 is usually too narrow, so it needn't be nearer the real one than the gap without."], "values": {"formation_energy_eV_per_atom": -1.381, "energy_above_hull_meV_per_atom": 33, "cohesive_energy_eV_per_atom": 2.98, "band_gap_eV": 3.04, "gap_is_direct": true, "least_direct_gap_eV": 3.04, "density_g_per_cm3": 4.2, "volume_Å3_per_atom": 35.46, "magnetic_order": "none", "formation_energy_with_spin_orbit_eV_per_atom": -1.355, "band_gap_with_spin_orbit_eV": 2.92, "least_direct_gap_with_spin_orbit_eV": 2.92, "dimensions_of_bonding": 3, "is_polar": false, "nearest_neighbours_Å": {"K–Br": 3.25, "In–Br": 3.31, "Tl–Br": 3.32}, "neighbours": {"K1": "6 Br at 3.26 Å [KBr₆ octahedron]", "K2": "6 Br at 3.25 Å [KBr₆ octahedron]", "Tl": "6 Br at 3.32 Å [TlBr₆ octahedron]", "In": "6 Br at 3.31 Å [InBr₆ octahedron]", "Br1": "3 K (2 at 3.25 and 1 at 3.26 Å), 1 In at 3.31 Å and 2 Tl at 3.32 Å", "Br2": "3 K (1 at 3.25 and 2 at 3.26 Å), 2 In at 3.31 Å and 1 Tl at 3.32 Å"}, "lowest_mixture_of_other_formulas": [{"formula": "KBr", "space_group": "Fm-3m", "share_of_atoms": 0.5, "formation_energy_eV_per_atom": -1.979, "structure_is_from": "the Materials Project"}, {"formula": "InBr", "space_group": "Cmcm", "share_of_atoms": 0.25, "formation_energy_eV_per_atom": -0.741, "structure_is_from": "the Materials Project"}, {"formula": "TlBr", "space_group": "Pm-3m", "share_of_atoms": 0.25, "formation_energy_eV_per_atom": -0.954, "structure_is_from": "the Materials Project"}], "energy_above_that_mixture_meV_per_atom": 33}, "structure": {"cell": {"a": 8.001, "b": 4.622, "c": 8.123, "beta": 109.18}, "sites": [["K", "1a", 0, 0, 0], ["K", "1e", 0.5, 0.5, 0], ["Tl", "1f", 0, 0.5, 0.5], ["In", "1g", 0.5, 0, 0.5], ["Br", "2m", 0.253, 0, 0.7567], ["Br", "2n", 0.2487, 0.5, 0.2437]], "relaxed_in": "r²SCAN+rVV10", "before_relaxation": {"source": "a calculated one from the Alexandria database", "space_group": "P2/m", "cell": {"a": 8.217, "b": 4.742, "c": 8.23, "beta": 109.44}, "sites": [["K", "1a", 0, 0, 0], ["K", "1e", 0.5, 0.5, 0], ["Tl", "1f", 0, 0.5, 0.5], ["In", "1g", 0.5, 0, 0.5], ["Br", "2m", 0.2527, 0, 0.7549], ["Br", "2n", 0.2502, 0.5, 0.2464]]}}, "notes_on_the_results": {"notes": ["Through its 6 Br, Tl shares edges with 2 Tl and 4 In. Through its 6 Br, In shares edges with 4 Tl and 2 In. That count leaves out K.", "No moments survive from a start with parallel spins.", "The band gap is direct, at the zone-boundary point k = (0, 0, 0.5). Here k is in the reciprocal axes of the conventional cell."], "on_the_method": {"known_error": "On compounds with a large volume per atom in our tests, it missed measured formation enthalpies by 0.06 eV per atom and volumes by 1.7% on average. Its competing phases and elements may have used any of our builds. Put on one zero, their energies agreed within 0.13 meV per atom in nine of ten, but about one magnetic run in fifty ended in another state."}}, "run_times": {"relaxation_and_ground_state": ["The learned potential PET-MAD, first guess at the structure, which DFT may not use (8 atoms): 13 s on 4 vCPUs (Intel Xeon).", "Our DFT code, r²SCAN+rVV10 single point, 2 runs (8 atoms): 7 s (24 k-points) and 15 s (32 k-points, spin-polarised) on 4 vCPUs (Intel Xeon).", "Our DFT code, r²SCAN+rVV10 relaxation (8 atoms, 32 k-points, 6 steps): 24 s on 4 vCPUs (Intel Xeon).", "Our DFT code, r²SCAN+rVV10 relaxation (8 atoms, 128 k-points, 2 steps): 4 s on 16 vCPUs (AMD EPYC).", "Our DFT code, r²SCAN+rVV10 single point with band energies (8 atoms, 32 k-points, bands at 96 k-points): 4 s on 16 vCPUs (AMD EPYC).", "Our DFT code, r²SCAN+rVV10 single point with band energies (8 atoms, 32 k-points, bands at 17 k-points): 9 s on 4 vCPUs (Intel Xeon).", "Our DFT code, r²SCAN+rVV10+SOC single point with band energies, 2 runs (8 atoms, 24 k-points): 4 s (bands at 12 k-points) and 4 s (with a search for the band edges over many further k-points) on 16 vCPUs (AMD EPYC).", "Together these used 8.8 vCPU-minutes."]}}